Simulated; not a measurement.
{"title": "Diffusion of In through TiSi, by Si vacancies", "series": ["Guests in TiSi, on the Si site", "In in silicides, on a non-metal's site"], "method": "Plane-wave PAW DFT in our DFT code, in a neutral periodic cell of the ideal crystal, of fixed size, at 0 K, with no zero-point energy or spin–orbit coupling. The learned potential PET-MAD-S 1.6 proposed starting structures, and gives none of the values. r²SCAN relaxed them with quicker settings: a 2×2×2 k-mesh, a smearing of 0.2 eV, coarser grids, larger cores for a host's late metals, and plane waves that fade out around 390 eV. r²SCAN's energies are single points at those structures, on a 6×6×5 mesh (interpolated from a coarser one) with that cutoff at 390 eV and a search for lower electronic and magnetic states, and are extrapolated from a smearing of 0.1 eV to none. PBEsol, RPBE and optB86b-vdW gave single points on the coarse mesh, with spin only where r²SCAN has moments and with those structures stretched to each one's own lattice, and take r²SCAN's correction for the mesh.", "search": "The potential found 20 forms and tried 93 paths between them. r²SCAN then made 15 relaxations, screened the saddles that could matter by single points, and made 8 climbing-image elastic bands, from bent starts. No saddle's vibrations were calculated. The search allows one vacancy, within 5.0 Å of the guest, and at most one host atom on a wrong site, so it leaves out clusters of vacancies. This is diffusion through the perfect lattice, while in a real film grain boundaries are often much faster.", "definitions": "The migration barrier is the highest saddle of the lowest path found on which the guest can travel without end, over the defect's lowest form. The pair has to travel as a whole, so the vacancy must also get round the guest, or leave it and come back. A binding energy is positive where the two attract. The activation energies are the highest saddle over the lone guest on its site, with and without the cost of making the vacancy, and hold at low temperature while few guests are paired. But where a vacancy costs less than the binding energy, most guests on these sites are paired in equilibrium, so the one with equilibrium vacancies counts from the pair, and equals the migration barrier. Clusters aren't allowed for. A guest that prefers another sort of site has to pay that difference too. A removed host atom goes to a reservoir at either of two limits. Each is where the host meets that pure element (hexagonal close-packed Ti; diamond-cubic Si) or, if that comes first, where the other element's vacancies cost nothing. Each method has its own limits, which are named as in r²SCAN. These are outer bounds, which ignore antisites, the host's other compounds and any that the guest would form. A relaxation volume is by how much the defect would swell the crystal at a fixed shape (which the bulk modulus also assumes), and directions are on the conventional cell's three axes.", "known_errors": "Against measurements, the main method's activation energies with equilibrium vacancies, taken at a pure element's chemical potential or midway between the two and not at these records' narrower limits, were 51% off on average (2.25 eV, and at worst 101% too high, for Mo in MoSi₂) for 10 cases in TiC, ZrC, NbC, NiAl, MoSi₂, TiSi₂, CoSi₂ and TiN, and 9 were too high. That misses our mark for the values. The other functionals erred alike. The cell's size and the search's limits explain a part. The rest, which wasn't tested, is probably that real samples are off stoichiometry, and diffuse by clusters of defects or along boundaries. So diffusion in a real film may be many decades faster. The barrier wasn't checked apart from the other terms. In tests, a final mesh 1.6 times as dense moved 9 barriers by 0.01 eV on average (0.4% of their size, and 0.03 eV at most), and 21 vacancies' formation energies by 0.03 eV on average (1.4% of their size, and 0.13 eV at most). Cells of twice the size moved 14 barriers by 0.09 eV on average (3.0% of their size, and 0.39 eV at most), and 12 vacancies' formation energies by 0.07 eV on average (2.3% of their size, and 0.29 eV at most). VASP in our DFT code's place moved 7 barriers by 0.01 eV on average (0.3% of their size, and 0.02 eV at most), and 4 vacancies' formation energies by 0.01 eV on average (0.3% of their size, and 0.02 eV at most). The search can miss a lower path or form. Of 53 routes that a test searched again, twice as hard and with other potentials, 4 ended with a saddle or a resting form over 0.1 eV lower, and 2 with one that much higher, by up to 23% of the barrier. Binding energies are less sure in proportion. The denser mesh moved 7 of them by 0.03 eV on average (9% of their size, and 0.06 eV at most), and the larger cells moved 10 by 0.04 eV (10%, and 0.14 eV at most).", "host": {"name": "TiSi", "structure": "FeB type", "space_group": "Pnma (62)", "r²SCAN lattice constants, Å": [6.507, 3.631, 4.99], "r²SCAN bulk modulus, GPa": 155, "supercell": "96 sites, at least 11.91 Å from their images", "formation energy, eV per atom": {"r²SCAN": -0.81, "PBEsol": -0.85, "RPBE": -0.74, "optB86b-vdW": -0.77}, "r²SCAN mean Bader charges, e": {"Ti": 1.26, "Si": -1.26}, "r²SCAN chemical potentials, in eV from the pure elements'": {"Ti-rich": {"Ti": 0.0, "Si": -1.61}, "Si-rich": {"Ti": -1.61, "Si": 0.0}}}, "values": {"migration barrier, eV": {"r²SCAN": 3.36, "PBEsol": 3.25, "RPBE": 3.08, "optB86b-vdW": 3.13}, "vacancy's formation energy, eV": {"against pure Si": {"r²SCAN": 2.82, "PBEsol": 3.01, "RPBE": 2.55, "optB86b-vdW": 2.8}, "Ti-rich": {"r²SCAN": 1.21, "PBEsol": 1.3, "RPBE": 1.07, "optB86b-vdW": 1.25}, "Si-rich": {"r²SCAN": 2.82, "PBEsol": 3.01, "RPBE": 2.55, "optB86b-vdW": 2.8}}, "activation energy with equilibrium vacancies, eV": {"Ti-rich": {"r²SCAN": 4.27, "PBEsol": 4.25, "RPBE": 3.85, "optB86b-vdW": 4.11}, "Si-rich": {"r²SCAN": 5.88, "PBEsol": 5.96, "RPBE": 5.33, "optB86b-vdW": 5.65}}, "binding energy of the lowest pair, eV": {"r²SCAN": 0.3, "PBEsol": 0.3, "RPBE": 0.3, "optB86b-vdW": 0.27}, "activation energy at a fixed concentration of vacancies, eV": {"r²SCAN": 3.06, "PBEsol": 2.96, "RPBE": 2.78, "optB86b-vdW": 2.85}, "r²SCAN binding energy of a pair 4.91 Å apart, partly with the quicker settings, eV": -0.01, "the path's highest hop that moves the guest": {"in which": "the guest moves 3.19 Å", "its top over the lowest pair, eV": {"r²SCAN": 2.8, "PBEsol": 2.69, "RPBE": 2.54, "optB86b-vdW": 2.61}}, "directions": "That barrier is for travel along [1 0 0] or any equivalent. A vacancy that goes further than 5.0 Å from the guest wasn't tried, and might open more directions at that barrier.", "migration barrier in all three dimensions (an upper bound), eV": {"r²SCAN": 3.66, "PBEsol": 3.54, "RPBE": 3.38, "optB86b-vdW": 3.41}, "agreement": "r²SCAN, PBEsol, RPBE and optB86b-vdW put the migration barrier from 3.08 to 3.36 eV, a spread of 8% of r²SCAN's value."}, "rates": {"about": "Each is log₁₀ of a rate in s⁻¹, as ν exp(−E/kT) with that functional's energy. ν is 6.8 THz, the frequency in a sine-shaped well of the limiting hop's r²SCAN height, length and mass. That leaves out the entropy and the number of equivalent hops, which can add two or more decades, and an error of 0.1 eV is 0.75 decades at 400 °C.", "one pair's passages over the highest saddle": {"100 °C": {"r²SCAN": -32.5, "PBEsol": -31.1, "RPBE": -28.8, "optB86b-vdW": -29.4}, "400 °C": {"r²SCAN": -12.3, "PBEsol": -11.5, "RPBE": -10.2, "optB86b-vdW": -10.6}, "800 °C": {"r²SCAN": -2.9, "PBEsol": -2.5, "RPBE": -1.6, "optB86b-vdW": -1.8}}}, "the lowest form, in r²SCAN": {"form": "The guest is on a site of Si, 0.31 Å from its centre. Empty site: Si (2.1 Å from the guest).", "guest's nearest atoms' distances, Å": {"Si": [2.54, 3.26], "Ti": [2.63, 2.64, 2.75, 2.79, 2.8, 2.84, 2.84]}, "guest's Bader charge, e": -0.96, "guest's Bader volume, Å³": 24.1, "guest's moment, μB": 0.02, "relaxation volume, Å³": 6.3, "atoms around the guest (x y z from it, Å)": "Si -0.53 -2.09 1.34; Ti -1.47 1.68 -1.40; Ti 2.04 1.67 -0.06; Ti 0.95 -0.35 2.56; Ti -2.46 -0.35 1.26; Ti 0.95 -0.25 -2.62; Ti -1.40 -2.11 -1.28; Ti 1.91 -2.10 -0.04; Si 0.02 3.26 -0.07; Si -3.18 -0.25 -1.19"}, "the highest saddle, in r²SCAN": {"on a hop in which": "an atom of Si moves 3.35 Å", "that atom's nearest atoms' distances, Å": {"Ti": [2.27, 2.28, 2.54, 2.71, 2.81]}, "guest's nearest atoms' distances, Å": {"Si": [2.52, 2.53, 3.2], "Ti": [2.63, 2.68, 2.68, 2.69, 2.69, 2.85, 2.89]}, "guest's Bader charge, e": -0.76, "guest's Bader volume, Å³": 20.2, "guest's moment, μB": 0.0, "relaxation volume, Å³": 15.8, "atoms around the guest (x y z from it, Å)": "Si -0.64 -1.86 1.58; Si -0.64 1.87 1.57; Ti 0.86 -0.46 -2.44; Ti -1.44 1.97 -1.12; Ti -1.52 -1.91 -1.12; Ti 1.83 1.96 0.19; Ti 1.88 -1.92 0.17; Ti 0.80 0.02 2.73; Ti -2.48 0.01 1.48; Si 0.90 1.82 -2.47; Si 3.12 0.08 -1.08; Si -3.23 0.02 -0.97"}, "path": {"about": "Energies here are r²SCAN's with the quicker settings, over form A, which is the lowest with the final ones. These hops can be repeated without end, and each round advances the guest by 3.25 Å along [1 0 0] on average.", "forms": {"A": {"energy, eV": 0.0, "form": "The guest is on a site of Si, 0.31 Å from its centre. Empty site: Si (2.1 Å from the guest)."}, "B": {"energy, eV": 0.22, "form": "The guest is on a site of Si, 0.19 Å from its centre. Empty site: Si (4.8 Å from the guest)."}, "C": {"energy, eV": 0.33, "form": "The guest is on a site of Si, 0.15 Å from its centre. Empty site: Si (3.9 Å from the guest)."}, "D": {"energy, eV": 0.33, "form": "The guest is on a site of Si, 0.14 Å from its centre. Empty site: Si (4.9 Å from the guest)."}, "E": {"energy, eV": 0.43, "form": "The guest is on a site of Si, 0.14 Å from its centre. Empty site: Si (3.4 Å from the guest)."}, "F": {"energy, eV": 0.33, "form": "The guest is on a site of Si, 0.19 Å from its centre. Empty site: Si (3.2 Å from the guest)."}, "G": {"energy, eV": 0.32, "form": "The guest is on a site of Si, 0.17 Å from its centre. Empty site: Si (3.9 Å from the guest)."}}, "hops": [{"from": "B", "to": "C", "in which": "an atom of Si moves 2.21 Å", "top, eV": 1.2}, {"from": "C", "to": "D", "in which": "an atom of Si moves 3.34 Å", "top, eV": 3.27}, {"from": "D", "to": "E", "in which": "an atom of Si moves 2.19 Å", "top, eV": 1.26}, {"from": "E", "to": "F", "in which": "the guest moves 3.19 Å", "top, eV": 2.76}, {"from": "F", "to": "G", "in which": "an atom of Si moves 2.19 Å", "top, eV": 1.16}, {"from": "G", "to": "C", "in which": "an atom of Si moves 3.35 Å", "top, eV": 3.34}, {"from": "C", "to": "B", "in which": "an atom of Si moves 2.21 Å", "top, eV": 1.2}]}, "run_times": ["r²SCAN relaxation of the perfect supercell, in our DFT code (96 atoms): 67 s on 16 vCPUs (AMD EPYC).", "r²SCAN single points at the full cutoff, on the fine mesh with a search for lower electronic states, and on the coarse mesh, in our DFT code, 8 runs (95 to 96 atoms): 22 to 42 s each on one H100.", "single points in PBEsol, RPBE, optB86b-vdW, in our DFT code, 4 runs (95 to 96 atoms): 12 to 96 s each on one H100.", "relaxations of a reference crystal or molecule in each functional, in our DFT code, 8 runs (2 to 8 atoms): 5 to 53 s each on 8 vCPUs (AMD EPYC).", "a search for forms and paths with the learned potential PET-MAD-S 1.6, which only proposes structures (95 atoms): 1,157 s on 8 vCPUs (AMD EPYC).", "a stretch of the search for the lowest path, which is many r²SCAN relaxations and elastic bands, in our DFT code (95 atoms): 143 s on one H100.", "a search for single sites' forms with the learned potential PET-MAD-S 1.6, which only proposes structures, 2 runs (95 to 96 atoms): 130 to 282 s each on 4 vCPUs (AMD EPYC, Intel Xeon).", "r²SCAN relaxations of one site, in our DFT code, 2 runs (95 to 96 atoms): 69 to 70 s each on 8 vCPUs (AMD EPYC, Intel Xeon 6975P-C)."]}